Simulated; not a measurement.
{"fragment": "HCHO", "formula": "CH2O", "face": "C54-TiSi₂(131)", "about": "Part of a network of reactions for the thermal atomic layer deposition of TiSi2 on itself. The slab was cut from the crystal at rev-vdW-DF2's lattice (a = 4.805, b = 8.267, c = 8.541 Å), and is 7.5 Å thick, with its lowest 50% of atoms held and Si and Ti outermost. In rev-vdW-DF2 its surface energy is 10% above that of the lowest face that was tried, (111), at chemical potentials midway between those of the film's equilibria with its two neighbouring solids. In rev-vdW-DF2's tests of this slab with Cl, CO and an adatom, a finer k-mesh than the energies' moved an energy of adsorption by up to 0.01 eV (0.8%), a wider cell (where the site was the same) by 0.008 eV (0.5%), and more held layers by 0.01 eV (0.7%), where the percentages are of those energies' mean size. By rev-vdW-DF2's static energies this ending would take up more Si even at the film's Si-poor limit, so a lone fragment here binds to a face that would probably be partly covered. The film is taken to be this form of the crystal, though it may grow in another, or be amorphous.", "method": "Plane-wave PAW DFT. rev-vdW-DF2 made the structures and vibrations, from starts that learned potentials proposed, and r²SCAN+rVV10, optB88-vdW and RPBE are single points on those structures. optB88-vdW is close kin to rev-vdW-DF2, so their agreement shows little, and RPBE has no dispersion, so it binds large fragments too weakly. A star marks what is adsorbed. Each fragment is alone in its cell on a clean face, where a film that grows is crowded and rough. Energies are electronic, with no zero-point energy unless they say so. The slab is Ti24Si48, with its lowest 36 atoms held, in a cell of 1.11 nm² by 22.5 Å, with a dipole correction. Its k-mesh is 2×2 shifted for structures and 3×3 shifted for energies, which are extrapolated from a Gaussian smearing of 0.2 eV. Each energy had a search for lower electronic states. rev-vdW-DF2's also tested for a magnet, and the other methods have spin only where it found one. Free molecules and solids were relaxed in rev-vdW-DF2 too, in cells and meshes of their own, and each method has one cutoff for them and the slab. Atoms count as bonded within 1.22 times the sum of their covalent radii plus 0.1 Å, and hollows of different stacking aren't told apart. Wavenumbers are with the slab held still, so by the reduced mass the stretch of a bond to one of its atoms is too low, by up to about half where that atom is much the lighter.", "search": "The learned potential PET-MAD relaxed 40 starts, which were made by docking it at random sites. It then tried 16 changes to the lowest. Another learned potential relaxed 96 more starts. DFT relaxed 5 of the proposed structures.", "known_errors": ["Against 9 binding energies of H, O and small molecules on Ru, Rh and Ir, derived from measurements, the mean absolute error was 0.33 eV (29% of the mean size) in rev-vdW-DF2, 0.49 (43%) in r²SCAN+rVV10, 0.33 (29%) in optB88-vdW and 0.29 (25%) in RPBE. In rev-vdW-DF2, all of them were too strong. RPBE's error is mostly that of NH₃ and two alkanes, which it binds too weakly or not at all. In rev-vdW-DF2, 7 differences between them of over 0.2 eV (0.61 on average) were 25% off, and 100% had the right sign. So rev-vdW-DF2 missed our pass mark (0.2 eV and 25%, with differences under 50% off and 85% right in sign). Trends between faces are barely tested. No measured case had a halogen, a precursor or a large ligand, or was on Mo or a compound.", "A random 75 early fragments were searched again, about three times as hard and from another seed. In rev-vdW-DF2 that found a state over 0.1 eV lower (3% of a mean formation energy) in 6 of them, by at most 0.8 eV. The larger ones among them had had about 50 to 65 starts on PET-MAD, where later ones have 112."], "adsorption_energy_eV": {"reaction": "HCHO(g) → HCHO*", "rev-vdW-DF2": -2.31, "r²SCAN+rVV10": -2.47, "optB88-vdW": -2.35, "RPBE": -1.66, "range": "0.81 eV, 37% of their mean size (0.16 eV without RPBE)", "signs": "agree"}, "formation_energy_eV": {"reaction": "CH4(g) + H2O(g) → HCHO* + 2 H2(g)", "rev-vdW-DF2": 0.03, "r²SCAN+rVV10": 0.15, "optB88-vdW": -0.08, "RPBE": 0.71, "range": "0.79 eV, 326% of their mean size (0.23 eV without RPBE)", "signs": "differ"}, "desorption": {"about": "Whole, by detailed balance with an ideal gas, assuming that every collision sticks with no barrier, on 15 sites a nm². It may react sooner. The adsorbate's atoms vibrate harmonically on a rigid slab, with imaginary modes and those under 50 cm⁻¹ raised to that, which understates the entropy of what is loosely bound.", "°C": [200, 300, 400], "rev-vdW-DF2_zero_point_change_on_adsorbing_eV": 0.1, "free_energy_of_adsorption_at_10_Pa_eV": {"rev-vdW-DF2": [-0.99, -0.73, -0.47], "r²SCAN+rVV10": [-1.15, -0.89, -0.63], "optB88-vdW": [-1.03, -0.77, -0.51], "RPBE": [-0.34, -0.08, 0.18]}, "log10_rate_constant_per_s": {"rev-vdW-DF2": [-6.4, -2.3, 0.5], "r²SCAN+rVV10": [-8.1, -3.7, -0.6], "optB88-vdW": [-6.8, -2.7, 0.2], "RPBE": [0.5, 3.4, 5.4], "range": [8.6, 7.1, 6.0], "range_without_RPBE": [1.7, 1.4, 1.1]}}, "in_rev-vdW-DF2": {"bonded": "C to 1 Si; O to 1 Ti", "bonds_to_the_slab_Å": {"C1–Si(s)": [1.96], "O4–Ti(s)": [1.84]}, "own_bonds_Å": {"C1–H2": 1.1, "C1–H3": 1.1, "C1–O4": 1.41}, "bader_charge_e": -1.08, "bader_charges_e": {"C1": -0.07, "H2": 0.03, "H3": 0.02, "O4": -1.06}, "work_function_eV": {"clean": 4.38, "with_it": 4.47}, "d_band_centre_of_the_bonded_atoms_when_clean_eV": 0.95, "largest_move_of_a_slab_atom_Å": 0.27, "wavenumbers_cm-1": "130 193 198 478 508 713 966 1157 1186 1390 2892 2950", "poses_and_their_eV_above_it_on_the_structures_mesh": [["C to 1 Si; O to 1 Ti", 0.0], ["C to 1 Si and 1 Ti; H to 1 Ti; O to 1 Ti", 0.04], ["C to 1 Si; O to 2 Ti", 0.09], ["C to 1 Si; O to 1 Si and 1 Ti", 0.16], ["C to 1 Si; O to 1 Si and 1 Ti", 0.33]], "structure_Å": "C1 0.00 0.00 1.87; H2 -0.02 0.85 2.57; H3 -0.63 -0.82 2.26; O4 1.33 -0.44 1.68; Si(s) -0.61 0.61 0.10; Ti(s) 2.18 -0.60 0.05"}, "run_times": ["a search for a fragment's poses with the learned potential PET-MAD (76 atoms): 205 s on 16 vCPUs (Intel Xeon).", "relaxations with a learned potential, and not DFT (76 atoms): 13 s on one shared H100.", "rev-vdW-DF2 relaxation of a slab, 6 runs (72 to 76 atoms): 31 to 136 s each on 16 vCPUs (AMD EPYC, Intel Xeon).", "rev-vdW-DF2 single point on a slab, with a search for lower electronic states, 4 runs (72 to 76 atoms): 17 to 420 s each on 16 vCPUs (AMD EPYC, Intel Xeon).", "r²SCAN+rVV10 single point on a slab, with a search for lower electronic states, 2 runs (72 to 76 atoms): 85 to 97 s each on 16 vCPUs (AMD EPYC).", "optB88-vdW single point on a slab, with a search for lower electronic states, 2 runs (72 to 76 atoms): 41 to 58 s each on 16 vCPUs (AMD EPYC, Intel Xeon).", "RPBE single point on a slab, with a search for lower electronic states, 2 runs (72 to 76 atoms): 23 to 38 s each on 16 vCPUs (AMD EPYC, Intel Xeon).", "rev-vdW-DF2 force constants of an adsorbate by finite differences in the DFT code (76 atoms): 818 s on 16 vCPUs (Intel Xeon)."]}